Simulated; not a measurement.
{"title": "Selective deposition: MoCl₅ [molybdenum pentachloride] on a layer of the inhibitor toluidine [p-toluidine] on bare W(110)", "layer": {"each_molecule_binds_by": "toluidine → C₇H₈N* + ½ H₂", "molecules_in_the_full_cell": 3, "molecules_per_nm2": 2.0, "note": "The layer is taken as given here, whether or not it would form and last at a process's temperature."}, "notation": "A star marks what is bound to the surface, and an inhibitor's group is written as its formula in square brackets.", "series": [{"series": "Selective deposition: MoCl₅ [molybdenum pentachloride] on a layer of toluidine [p-toluidine] on each surface", "what_changes": "the surface"}, {"series": "Selective deposition: each precursor on a layer of toluidine [p-toluidine] on bare W(110)", "what_changes": "the precursor"}, {"series": "Selective deposition: MoCl₅ [molybdenum pentachloride] on a layer of each inhibitor on bare W(110)", "what_changes": "the inhibitor"}], "method": {"slab": "The slab was cut from the bulk crystal, with 4 atomic layers. The lowest 2 are held at the bulk's places. Its pattern was then repeated in a wider cell. Learned potentials proposed the layer's packing. For this record DFT relaxed all but the 42 held atoms of the slab's 132 (W₈₄C₂₁H₂₄N₃), in a periodic cell of 12.94 by 12.94 Å at 118° (1.48 nm²) that is 27.5 Å high. Those atoms and that height are the full layer's.", "dft": "Plane-wave PAW DFT, with a cutoff of 510 eV (around which the plane waves fade out), a 2×2 mesh of k-points shifted from Γ by 0.5 and 0.5 of a step, Gaussian smearing of 0.2 eV and a dipole correction. Each gas is one molecule in a box, at the same cutoff. Structures were converged on r²SCAN+rVV10's own forces, to 0.05 eV/Å, or at worst 0.1, unless a doubt says otherwise, by our optimiser, in which a learned potential only chooses the next point. Each energy is then a single point with a search for lower electronic states, magnetic ones included. The values in optB88-vdW and rev-vdW-DF2 are such single points on r²SCAN+rVV10's structures, and not those methods' own minima or saddles.", "search": "The structures were proposed by the potential PET-MAD (PET-MAD-S 1.6, learned from r²SCAN without spin), with D3(BJ) added. For binding, the whole precursor was dropped on the layer from up to 32 starts, and the lowest were briefly annealed with the layer. A reaction's own start counts as bound too, unless the potential's way in to it has a hump that would hinder it. A lower start behind such a hump is noted, or listed as a reaction if it binds by over 1.8 eV. Each search's energies count from the lowest, in DFT, of a few forms of the layer alone, among them any lower one that it had itself made. These reactions were searched, unless a note says otherwise: the sort that is fastest on the clean face and up to two others, at the roomiest places that the layer leaves, and the likeliest of a few sorts of attack on the inhibitor. For each, the precursor was lowered into the layer from up to 32 starts, held with its bonds half made, and annealed. The lowest structures were climbed to saddles, or scanned along those bonds. Where the top was low, the precursor was also drawn back out by stages, to look for a higher point on its way in. DFT then converged the best path's top and its products, but didn't follow the path between them. A saddle has a negative curvature in DFT along the reacting bonds, and may have soft unstable motions besides. Where none was reached, the top is a structure that springs held, without the springs' energy, which can lie above or below the true saddle. Where the way in has a top too, the values are for the one whose free energy at 500 K is estimated to be higher, and each rate takes whichever is higher by its own method and temperature. A second learned potential also annealed some of the best structures, and its structure is used where DFT found that clearly lower. A lower pose or path, or another reaction altogether, may exist.", "warnings": "The optimiser's points go through the program's interface for dynamics, which can warn of a trajectory's energy whenever the search jumps to an unrelated structure. A real change of electronic state at a given structure shows against its single point, and is then listed as a doubt.", "states": "All of these are r²SCAN+rVV10's, unless a key names another method. An atom's number is its place in the cell, and a bonded neighbour is any atom within about 1.3 times the sum of the covalent radii, which at a saddle can be a mere contact. Energies count from the surface before the step, with any arriving gas far away. Atoms' moments are Hirshfeld's. The dipole is the whole cell's, and is positive where its positive end is on top. The room above a site is the mean distance to the inhibitors' nearest heavy atom from points 1.5, 3 and 4.5 Å above it, each counted up to 6 Å. Positions are those of the precursor and the atoms that hold it, with the vacuum along +z.", "rates": "Rates are by transition-state theory, from each named method's energies on r²SCAN+rVV10's structures, with a value for each temperature. The spread is the range of the methods' logarithms. rev-vdW-DF2 and optB88-vdW are close kin, so their agreement shows little. Gases are ideal, with their translation, rigid rotation, symmetry number and spin. Vibrations from the clean face are r²SCAN+rVV10's harmonic ones for the same sort of state without the inhibitor, so they leave out any entropy that crowding takes. Estimated vibrations come from a rule of ours, which turns a gas's rigid motions into soft vibrations and is fitted to calculated ones, so their prefactors are only typical ones. On 919 calculated states, most of them outside that fit, it misses the free energy's thermal part by 12% on average (about 13-fold in a rate at 280 °C), and by far more with bulky ligands, so it's shifted to match a like calculated state where there is one. Every site is taken to cover 0.2 nm², to match the calculated one, to ignore its neighbours and to trap each molecule that strikes it while it's empty. Desorption follows from that by detailed balance. “At once” marks a constant over kT/h, about 10¹³ s⁻¹, where this theory fails and no spread is given. A reaction's rate is how fast an unreacted site is converted for good, if that were its only reaction. A product can fall back until its by-product leaves, or until a further step uses it up, which is assumed to take a second. Only the time that a site spends unreacted is counted, so a rate can exceed that step's. The rate includes the wait for a molecule, so it can't exceed the collisions, and methods that all reach that limit may still differ on the barrier. Tunnelling, other conformers and a weakly bound molecule's free gliding are left out, so the spread isn't the whole error. These are single steps on an ideal face, and not rates of growth."}, "known_errors": ["This method's transition states missed our check against measurements: r²SCAN+rVV10 put 18 of 19, mostly of small molecules on silicon and metals, lower against the gas than experiments do, and was off by 0.38 eV on average (76% of their mean size, or 3.7 decades in a rate at 250 °C), and rev-vdW-DF2 by 0.30 eV (59%). A second check judged r²SCAN+rVV10's mean errors by pass marks that we fixed beforehand. Its measurements are mostly of small molecules, and its desorptions mostly of weakly bound ones, near 200 K. The 55 free-energy barriers to desorption from metals were 22% off, mostly too high, which passes, but is no better than guessing one value for all (rev-vdW-DF2 was 30% off, mostly too low, and misses). Without Au and Ag r²SCAN+rVV10's error is 32%, which would miss. The 31 on bare oxides and graphite were 18% off, which passes (rev-vdW-DF2 was 29% off, and misses). The 20 prefactors of desorption were 1.5 decades off, mostly too high, which only just passes, but is no better than guessing one value for all. The 16 free-energy barriers to a first reaction on metals were 26% off, mostly too low, which misses (rev-vdW-DF2 was 26% off, mostly too low, and misses). The 14 free-energy barriers to a layer's decomposition on metals were 51% off, mostly too high, which misses, and is no better than guessing one value for all (rev-vdW-DF2 was 50% off, and misses). The worst was four times too high, in a perfect layer that left its fragments no free site, and 3 more layers gave no value. The 10 chances that a precursor reacts at a collision were 4.2 decades off, too high in 8, which misses, and is no better than guessing one value for all (rev-vdW-DF2 was 4.0 decades off, too high in 8, and misses). About half of those references are our estimates from the dose that saturates a face, whereas the calculation is for its best site. The 12 chances that H₂ or CH₄ reacts at a collision with a metal were 1.6 decades off, too high in 12, which passes (rev-vdW-DF2 was 1.0 decades off, too high in 10, and passes). The 43 full layers' densities were 27% off, which misses. On metals the outcome was right for 42 of 43 molecules that react on heating, and 18 of 27 that leave whole, which misses. Another 5 of its slowest cases hadn't ended. No rate was checked for a precursor of Mo, Ru or Hf, on a native oxide, or for any precursor on a layer.", "The layer is one packing in a small periodic cell, on an ideal slab, and a missing molecule repeats in every cell. A real layer has a range of gaps, and boundaries and dirt, and can spread aside to make room. A co-reactant can also change it, as by hydrolysing a silane's remaining ligands. So these numbers don't say whether a real film grows. No barrier in a layer has been checked against a measurement.", "Forty cases on layers were searched again, from another seed and with twice the effort. In r²SCAN+rVV10, 76 bound states moved by 0.06 eV on average (5% of the binding), and three were lower by 0.2 to 0.9 eV. 126 reactions' tops moved by 0.15 eV (13% of their mean distance from the gas's level): 12 were lower by 0.2 to 1.3 eV, and 14 higher by 0.2 to 1.0. So the fastest rate at 250 °C moved over a hundredfold on 17 of 75 faces. Both searches share their potentials and their rules for sites, and can miss the same path.", "Outside the rates, energies are electronic ones, extrapolated to no smearing, with no zero-point, thermal or entropy terms and no spin–orbit coupling. They hold for this slab and coverage, and the slab's size wasn't varied for this case.", "These are calculated steps on ideal slabs, and no forecast of whether or where a film grows, even where the methods agree. A rule that we built on such steps called 22 of 50 published cases of selective deposition rightly (44%), where always saying “no selectivity” gets 25."], "on_the_full_layer": {"the_layer_alone": {"room_above_the_roomiest_site_Å": 2.6, "work_function_eV": 2.56, "dipole_e_Å": 2.05}, "binding": {"doubts": ["Some of these results are doubtful; see the notes after them."], "value": {"quantity": "adsorption energy of the whole precursor, which is negative where it binds", "eV": {"r²SCAN+rVV10": -3.1, "optB88-vdW": -2.78, "rev-vdW-DF2": -2.52}, "agreement": "The slab's 3 methods with dispersion agree on the sign, and span 0.58 eV, or 19% of r²SCAN+rVV10's value."}, "held_by": "the charge that it has traded with the surface, with hydrogen bonding of its Cl to an inhibitor's H", "shortest_distances_Å": {"its Cl to an inhibitor's H": 2.1}, "height_of_its_Mo_above_the_undisturbed_layer's_highest_heavy_atom_Å": 2.9, "bader_charge_of_the_bound_molecule_e": -1.1, "notes_on_the_results": {"doubts": ["The bound precursor is partly or wholly an ion, with no bond to the face or the layer. Such ions repel, so this binding holds only for about one to a cell, and doesn't show that they would fill the sites. No hybrid checked that transfer of charge, which semilocal functionals tend to overstate."]}}, "reactions": [{"sort": "scission of its Mo–Cl bond", "equation": "MoCl₅ → MoCl₄* + Cl*"}], "not_searched": ["No further reaction was searched, since in the learned potential the precursor reacts freely with the face itself."], "note_on_the_rates": "They have each molecule wait as the bound ion, whose coverage isn't known. For the gas meeting an empty site, which is an upper limit, the fastest has a log10 rate of -2.7 per site per second at 250 °C in r²SCAN+rVV10.", "rates": {"celsius": [250, 400, 550], "gas_pressure_Pa": 10, "log10_collisions_with_a_site_per_second": [4.1, 4.1, 4.0], "the_whole_molecule": {"vibrations": "estimated", "entropy_of_adsorption_J_per_mol_K_at_400_C_and_1_bar": -172, "desorption": {"log10_prefactor_per_second_at_400_C": 16.8, "arrhenius_activation_energy_eV_at_400_C": {"r²SCAN+rVV10": 2.96, "rev-vdW-DF2": 2.38, "optB88-vdW": 2.64}, "log10_rate_constant_per_second": {"r²SCAN+rVV10": [-11.7, -5.3, -1.3], "rev-vdW-DF2": [-6.1, -1.0, 2.3], "optB88-vdW": [-8.6, -2.9, 0.7], "spread": [5.6, 4.3, 3.6]}}, "log10_share_of_sites_taken_if_it_did_not_react": {"r²SCAN+rVV10": [0.0, 0.0, 0.0], "rev-vdW-DF2": [0.0, 0.0, 0.0], "optB88-vdW": [0.0, 0.0, 0.0], "spread": [0.0, 0.0, 0.0]}}, "reactions": [{"equation": "MoCl₅ → MoCl₄* + Cl*"}]}}, "on_the_layer_with_one_molecule_missing": {"the_layer_alone": {"room_above_the_roomiest_site_Å": 4.8, "work_function_eV": 3.07, "dipole_e_Å": 1.62}, "binding": {"value": {"quantity": "adsorption energy of the whole precursor, which is negative where it binds", "eV": {"r²SCAN+rVV10": -7.66, "optB88-vdW": -7.03, "rev-vdW-DF2": -7.07}, "agreement": "The slab's 3 methods with dispersion agree on the sign, and span 0.63 eV, or 8% of r²SCAN+rVV10's value."}, "held_by": "bonding of its Mo to the face's W, bonding of its Cl to the face's W and hydrogen bonding of its Cl to an inhibitor's H", "shortest_distances_Å": {"its Mo to the face's W": 2.75}, "height_of_its_Mo_above_the_undisturbed_layer's_highest_heavy_atom_Å": -0.1, "bader_charge_of_the_bound_molecule_e": -2.08}, "reactions": [{"sort": "scission of its Mo–Cl bond", "equation": "MoCl₅ → MoCl₄* + Cl*, where the product has changes beyond this equation (1 more Cl parted from the Mo)"}, {"sort": "the reaction of a pose as DFT relaxed it", "equation": "MoCl₅ → its products* (Mo–Cl parted)", "outcome": "A pose that the learned potential had reached from the gas, with springs keeping the precursor whole, reacted as DFT relaxed it. No barrier before that pose was searched for.", "values": [{"quantity": "reaction energy with all the products on the surface, from the layer and the gas apart", "eV": {"r²SCAN+rVV10": -6.91, "optB88-vdW": -6.44, "rev-vdW-DF2": -6.4}, "agreement": "The slab's 3 methods with dispersion agree on the sign, and span 0.51 eV, or 7% of r²SCAN+rVV10's value."}], "states": [{"state": "the products on the surface", "energy_eV": -6.91, "height_of_its_Mo_above_the_undisturbed_layer's_highest_heavy_atom_Å": -0.1, "bonded_neighbours_Å": {"Mo117": "Cl121 2.41, Cl122 2.41, Cl119 2.46, Cl120 2.64, Cl118 2.78, W82 2.57, W77 2.89, W78 3.08, W66 3.37"}, "bader_charges_e": {"Mo117": 1.09}, "moments_muB": {"cell": 0.82, "Mo117": 0.86}, "work_function_eV": 4.15, "dipole_e_Å": 0.74}]}], "not_searched": ["No further reaction was searched, since in the learned potential the precursor reacts freely with the face itself."], "note_on_the_rates": "The bound precursor hardly leaves at these temperatures, so its metal is taken up however slowly it then reacts.", "rates": {"celsius": [250, 400, 550], "gas_pressure_Pa": 10, "log10_collisions_with_a_site_per_second": [4.1, 4.1, 4.0], "the_whole_molecule": {"vibrations": "estimated", "entropy_of_adsorption_J_per_mol_K_at_400_C_and_1_bar": -207, "desorption": {"log10_prefactor_per_second_at_400_C": 18.7, "arrhenius_activation_energy_eV_at_400_C": {"r²SCAN+rVV10": 7.58, "rev-vdW-DF2": 6.99, "optB88-vdW": 6.95}, "log10_rate_constant_per_second": {"r²SCAN+rVV10": [-54.4, -38.1, -27.8], "rev-vdW-DF2": [-48.7, -33.7, -24.2], "optB88-vdW": [-48.3, -33.4, -23.9], "spread": [6.1, 4.7, 3.9]}}, "log10_share_of_sites_taken_if_it_did_not_react": {"r²SCAN+rVV10": [0.0, 0.0, 0.0], "rev-vdW-DF2": [0.0, 0.0, 0.0], "optB88-vdW": [0.0, 0.0, 0.0], "spread": [0.0, 0.0, 0.0]}}, "reactions": [{"equation": "MoCl₅ → MoCl₄* + Cl*, where the product has changes beyond this equation (1 more Cl parted from the Mo)"}, {"equation": "MoCl₅ → its products* (Mo–Cl parted)", "note": "No barrier was found on the path to its product. By r²SCAN+rVV10 at 250 °C its product mostly falls back, so its rate rests on the assumed further step, and would be higher if that is quicker.", "vibrations": "estimated", "log10_rate_per_site_per_second_if_it_were_the_only_reaction": {"r²SCAN+rVV10": [-6.8, -5.1, -4.0], "rev-vdW-DF2": [-6.1, -4.5, -3.5], "optB88-vdW": [-5.2, -3.9, -3.0], "spread": [1.6, 1.2, 1.0]}}]}}, "run_times": ["annealing of the layer with the learned potential PET-MAD and D3(BJ), 2 runs (116 to 132 atoms): 217 to 440 s each on 16 vCPUs (AMD EPYC).", "search for the precursor's poses on the layer with the learned potential PET-MAD and D3(BJ), 2 runs (122 to 138 atoms): 437 to 758 s each on 16 vCPUs (AMD EPYC, Intel Xeon).", "search for the precursor's reaction in the layer with the learned potential PET-MAD and D3(BJ), 2 runs (122 to 138 atoms): 1,314 to 3,061 s each on 16 vCPUs (AMD EPYC).", "r²SCAN+rVV10 relaxation of a molecule in the DFT code, with the learned potential PET-MAD choosing the steps (6 atoms): 102 s on 8 vCPUs (AMD EPYC).", "r²SCAN+rVV10 single point of a molecule in the DFT code, with a search for lower electronic states (6 atoms): 49 s on 8 vCPUs (AMD EPYC).", "r²SCAN+rVV10 relaxation, with the learned potential PET-MAD choosing the steps, 6 runs (122 to 138 atoms): 412 to 2,121 s each on 32 vCPUs (AMD EPYC, Intel Xeon).", "anneals by molecular dynamics, and relaxations with a learned potential, and not DFT, 5 runs (122 to 138 atoms): 108 to 195 s each on one shared H100.", "r²SCAN+rVV10 single point, with a search for lower electronic states, 7 runs (122 to 138 atoms): 348 to 1,982 s each on 32 vCPUs (AMD EPYC, Intel Xeon).", "r²SCAN+rVV10 relaxation, with the learned potential PET-MAD choosing the steps, 2 runs (116 to 132 atoms): 60 to 151 s each on 16 vCPUs (AMD EPYC, Intel Xeon).", "r²SCAN+rVV10 single point, with a search for lower electronic states, 2 runs (116 to 132 atoms): 994 to 1,335 s each on 16 vCPUs (AMD EPYC, Intel Xeon).", "r²SCAN+rVV10 search for a saddle in the DFT code, with the learned potential PET-MAD choosing the steps, 3 runs (122 to 138 atoms): 810 to 3,140 s each on 32 vCPUs (AMD EPYC).", "rev-vdW-DF2 single point, with a search for lower electronic states, 3 runs (116 to 132 atoms): 409 to 1,688 s each on 16 vCPUs (AMD EPYC, Intel Xeon).", "optB88-vdW single point, with a search for lower electronic states, 3 runs (116 to 132 atoms): 650 to 2,100 s each on 16 vCPUs (Intel Xeon).", "rev-vdW-DF2 single point of a molecule in the DFT code, with a search for lower electronic states (6 atoms): 35 s on 8 vCPUs (AMD EPYC).", "optB88-vdW single point of a molecule in the DFT code, with a search for lower electronic states (6 atoms): 52 s on 8 vCPUs (AMD EPYC).", "rev-vdW-DF2 single point, with a search for lower electronic states, 6 runs (122 to 138 atoms): 276 to 968 s each on 32 vCPUs (AMD EPYC, Intel Xeon).", "optB88-vdW single point, with a search for lower electronic states, 6 runs (122 to 138 atoms): 198 to 2,467 s each on 32 vCPUs (AMD EPYC, Intel Xeon)."]}